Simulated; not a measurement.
{"formula": "CoNb2O6", "space_group": "C2/m", "property": "refractive index and optical absorption", "method": {"name": "r²SCAN+U by independent particles, moved to HSE06's gap, without excitons, local fields, phonons or spin–orbit coupling", "program": "dft", "known_error": "We have no test on magnets, and in our tests on 54 other crystals with direct gaps over 1.2 eV, it missed the refractive index measured below the gap by 3% on average."}, "notes": ["In a magnet one shift for all transitions is crude, and those within an ion's own shell, which colour many such crystals, are missing.", "The onsets share the error of HSE06's gap. In our tests on 44 magnetic insulators of 3d metals, HSE06 missed the measured gap, mostly an edge of absorption, by 0.7 eV on average, and was usually too wide.", "The remaining notes are on the crystal's structure and ground state.", "In our tests on oxides, the gap in r²SCAN with a U missed measured ones by 0.5 eV on average, and was about as often too wide as too narrow.", "r²SCAN+U can choose the wrong magnetic order, or give one to a crystal that really has none."], "structure": {"cell": {"a": 9.842, "b": 3.75, "c": 6.615, "beta": 115.06}, "sites": [["Co", "2a", 0, 0, 0], ["Nb", "4i", 0.1838, 0, 0.6492], ["O", "4i", 0.0166, 0, 0.71], ["O", "4i", 0.3034, 0, 0.4316], ["O", "4i", 0.3492, 0, 0.9092]], "relaxed_in": "r²SCAN+U (U = 2.3 eV on Co)", "starting_structure": "a calculated one from the Alexandria database"}, "values": {"refractive_index_at_long_wavelengths": 2.16, "electronic_permittivity": 4.65, "refractive_index_at_589_nm": 2.22, "refractive_index_at_589_nm_by_polarisation": {"along b": 2.15, "along c": 2.15, "perpendicular to the bc plane": 2.35}, "birefringence_at_long_wavelengths": 0.181, "birefringence_at_589_nm": 0.199, "abbe_number": 27, "onset_of_direct_absorption_at_1_per_μm_eV": 4.37, "onset_above_band_gap_eV": 0.21, "onset_of_direct_absorption_at_10_per_μm_eV": 4.97, "direct_absorption_at_589_nm_per_μm": 0, "efficiency_of_an_ideal_solar_cell_0.5_μm_thick_by_direct_absorption_percent": 0.0}, "ground_state": {"method": "r²SCAN+U", "program": "dft", "energy_above_hull_meV_per_atom": 63, "magnetic_order": "antiferromagnetic"}, "notes_on_the_results": {"notes": ["Every transition is moved up by 0.85 eV, which makes the least direct gap 4.17 eV, as in HSE06. That is also its band gap, to within 0.02 eV.", "The transition across r²SCAN+U's least direct gap is forbidden or nearly so: its Kane energy 2|p|²/m is under 0.01 eV. The first transition at that point whose mean Kane energy is 1 eV or more lies 1.66 eV higher.", "Some polarisation reaches 1 per μm at 4.27 eV, and at 4.56 eV all of them do, a spread of 0.29 eV. The first polarisation lies at 24° from a and the last along b, 90° apart.", "Up to 11 eV, the mean ε₂, smoothed by 0.1 eV, has peaks of 7.1 at 6.4 eV and 6.0 at 9.5 eV.", "The remaining notes are on the crystal's structure and ground state.", "The crystal lies 63 meV per atom above another structure of this formula, a measured one (COD 8103680) in space group Pbcn."]}, "run_times": {"this_property": ["HSE06 single point with band energies (18 atoms, 25 k-points, bands at 9 k-points, spin-polarised): 20 s on 16 vCPUs (AMD EPYC).", "r²SCAN+U single point with independent-particle optics (18 atoms, 200 k-points, 159 bands, k·p interpolation between the k-points, spin-polarised): 2.2 min on 16 vCPUs (Intel Xeon).", "r²SCAN+U single point with independent-particle optics (18 atoms, 200 k-points, 1 k-point for the optics, 58 empty bands, spin-polarised): 58 s on 16 vCPUs (Intel Xeon).", "Together these used 56 vCPU-minutes."]}}